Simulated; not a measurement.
{"formula": "(NH4)2Nd2(CO3)(C2O4)3·2H2O", "space_group": "P-1", "property": "electric field gradients and quadrupole couplings", "method": {"name": "r²SCAN+rVV10", "program": "our DFT code", "known_error": "In our tests on 74 crystals, 83 quadrupole couplings of various elements lay typically 10% from the measured ones, and within 25% four times in five, though small ones can be far off."}, "notes": ["The gradients are for atoms at rest. Vzz is the tensor's principal value of largest size. A coupling is the size of eQVzz/h, for the isotope's tabulated quadrupole moment Q (Stone, IAEA, INDC(NDS)-0833, 2021). A site's number counts its element's sites in the structure's order.", "Our tests had no ²H, and no ¹⁴N in a molecule. Where water or a CH₃, NH₃ or NH₄ group turns, a measured coupling is an average, and can be far smaller.", "Any hyperfine field from the 4f moments of Nd is left out.", "The remaining notes are on the crystal's structure and ground state.", "Nd is calculated as trivalent, with its 4f electrons held in the core, so their moment and levels are left out. Its PAW file is pslibrary's, regenerated with an added f projector that was set by agreement with VASP.", "The gap in r²SCAN+rVV10 is usually too narrow, but the 4f levels that are left out, above all Pr's and Tb's, can really lie inside a wide gap, and make the real one narrower still."], "caution": "Some of these results are doubtful; see the notes after them.", "values": {"sites": {"N1": {"Vzz_1e21_V_per_m2": 0.55, "asymmetry": 0.99, "isotope": "14N", "quadrupole_coupling_size_MHz": 0.27, "highest_NQR_line_MHz": 0.27}, "N2": {"Vzz_1e21_V_per_m2": 0.45, "asymmetry": 0.96, "Vzz_axis": "at 15° to the line to its nearest atom, an H", "isotope": "14N", "quadrupole_coupling_size_MHz": 0.223, "highest_NQR_line_MHz": 0.22}, "H1": {"Vzz_1e21_V_per_m2": 3.76, "asymmetry": 0.12, "isotope": "2H", "quadrupole_coupling_size_MHz": 0.26, "highest_NQR_line_MHz": 0.203}, "H2": {"Vzz_1e21_V_per_m2": 3.02, "asymmetry": 0.13, "isotope": "2H", "quadrupole_coupling_size_MHz": 0.208, "highest_NQR_line_MHz": 0.163}, "H3": {"Vzz_1e21_V_per_m2": 2.79, "asymmetry": 0.02, "isotope": "2H", "quadrupole_coupling_size_MHz": 0.193, "highest_NQR_line_MHz": 0.146}, "H4": {"Vzz_1e21_V_per_m2": 3.12, "asymmetry": 0.03, "isotope": "2H", "quadrupole_coupling_size_MHz": 0.215, "highest_NQR_line_MHz": 0.163}, "H5": {"Vzz_1e21_V_per_m2": 2.75, "asymmetry": 0.01, "isotope": "2H", "quadrupole_coupling_size_MHz": 0.19, "highest_NQR_line_MHz": 0.143}, "H6": {"Vzz_1e21_V_per_m2": 3.02, "asymmetry": 0.02, "isotope": "2H", "quadrupole_coupling_size_MHz": 0.208, "highest_NQR_line_MHz": 0.158}, "H7": {"Vzz_1e21_V_per_m2": 2.65, "asymmetry": 0.01, "isotope": "2H", "quadrupole_coupling_size_MHz": 0.183, "highest_NQR_line_MHz": 0.138}, "H8": {"Vzz_1e21_V_per_m2": 2.58, "asymmetry": 0.01, "isotope": "2H", "quadrupole_coupling_size_MHz": 0.178, "highest_NQR_line_MHz": 0.134}, "H9": {"Vzz_1e21_V_per_m2": 2.81, "asymmetry": 0.01, "isotope": "2H", "quadrupole_coupling_size_MHz": 0.194, "highest_NQR_line_MHz": 0.146}, "H10": {"Vzz_1e21_V_per_m2": 3.55, "asymmetry": 0.12, "isotope": "2H", "quadrupole_coupling_size_MHz": 0.246, "highest_NQR_line_MHz": 0.192}, "H11": {"Vzz_1e21_V_per_m2": 2.93, "asymmetry": 0.01, "isotope": "2H", "quadrupole_coupling_size_MHz": 0.202, "highest_NQR_line_MHz": 0.152}, "H12": {"Vzz_1e21_V_per_m2": 3.3, "asymmetry": 0.13, "isotope": "2H", "quadrupole_coupling_size_MHz": 0.228, "highest_NQR_line_MHz": 0.178}, "Nd1": {"Vzz_1e21_V_per_m2": null}, "Nd2": {"Vzz_1e21_V_per_m2": null}, "C1": {"Vzz_1e21_V_per_m2": 3.87, "asymmetry": 0.28}, "C2": {"Vzz_1e21_V_per_m2": 3.72, "asymmetry": 0.23}, "C3": {"Vzz_1e21_V_per_m2": 3.87, "asymmetry": 0.29}, "C4": {"Vzz_1e21_V_per_m2": 3.6, "asymmetry": 0.2}, "C5": {"Vzz_1e21_V_per_m2": 2.84, "asymmetry": 0.29}, "C6": {"Vzz_1e21_V_per_m2": 3.96, "asymmetry": 0.32}, "C7": {"Vzz_1e21_V_per_m2": 3.76, "asymmetry": 0.26}, "O1": {"Vzz_1e21_V_per_m2": -12.7, "asymmetry": 0.42, "isotope": "17O", "quadrupole_coupling_size_MHz": 7.86, "highest_NQR_line_MHz": 2.28}, "O2": {"Vzz_1e21_V_per_m2": -12.7, "asymmetry": 0.8, "isotope": "17O", "quadrupole_coupling_size_MHz": 7.87, "highest_NQR_line_MHz": 2.15}, "O3": {"Vzz_1e21_V_per_m2": -12.5, "asymmetry": 0.48, "isotope": "17O", "quadrupole_coupling_size_MHz": 7.72, "highest_NQR_line_MHz": 2.22}, "O4": {"Vzz_1e21_V_per_m2": -12.0, "asymmetry": 0.57, "isotope": "17O", "quadrupole_coupling_size_MHz": 7.42, "highest_NQR_line_MHz": 2.11}, "O5": {"Vzz_1e21_V_per_m2": -12.0, "asymmetry": 0.53, "isotope": "17O", "quadrupole_coupling_size_MHz": 7.45, "highest_NQR_line_MHz": 2.13}, "O6": {"Vzz_1e21_V_per_m2": -10.8, "asymmetry": 0.92, "isotope": "17O", "quadrupole_coupling_size_MHz": 6.68, "highest_NQR_line_MHz": 1.79}, "O7": {"Vzz_1e21_V_per_m2": -12.8, "asymmetry": 0.41, "isotope": "17O", "quadrupole_coupling_size_MHz": 7.94, "highest_NQR_line_MHz": 2.31}, "O8": {"Vzz_1e21_V_per_m2": -11.8, "asymmetry": 0.65, "isotope": "17O", "quadrupole_coupling_size_MHz": 7.29, "highest_NQR_line_MHz": 2.04}, "O9": {"Vzz_1e21_V_per_m2": -11.5, "asymmetry": 0.7, "isotope": "17O", "quadrupole_coupling_size_MHz": 7.12, "highest_NQR_line_MHz": 1.98}, "O10": {"Vzz_1e21_V_per_m2": -12.7, "asymmetry": 0.41, "isotope": "17O", "quadrupole_coupling_size_MHz": 7.83, "highest_NQR_line_MHz": 2.28}, "O11": {"Vzz_1e21_V_per_m2": -13.3, "asymmetry": 0.79, "isotope": "17O", "quadrupole_coupling_size_MHz": 8.24, "highest_NQR_line_MHz": 2.26}, "O12": {"Vzz_1e21_V_per_m2": 11.8, "asymmetry": 0.67, "isotope": "17O", "quadrupole_coupling_size_MHz": 7.31, "highest_NQR_line_MHz": 2.04}, "O13": {"Vzz_1e21_V_per_m2": -11.8, "asymmetry": 0.59, "isotope": "17O", "quadrupole_coupling_size_MHz": 7.27, "highest_NQR_line_MHz": 2.06}, "O14": {"Vzz_1e21_V_per_m2": -11.5, "asymmetry": 0.59, "isotope": "17O", "quadrupole_coupling_size_MHz": 7.13, "highest_NQR_line_MHz": 2.02}, "O15": {"Vzz_1e21_V_per_m2": -12.4, "asymmetry": 0.48, "isotope": "17O", "quadrupole_coupling_size_MHz": 7.65, "highest_NQR_line_MHz": 2.2}, "O16": {"Vzz_1e21_V_per_m2": 11.0, "asymmetry": 0.59, "isotope": "17O", "quadrupole_coupling_size_MHz": 6.82, "highest_NQR_line_MHz": 1.93}, "O17": {"Vzz_1e21_V_per_m2": -12.4, "asymmetry": 0.52, "isotope": "17O", "quadrupole_coupling_size_MHz": 7.68, "highest_NQR_line_MHz": 2.2}}}, "structure": {"cell": {"a": 8.571, "b": 9.467, "c": 10.318, "alpha": 73.3, "beta": 87.61, "gamma": 80.06}, "sites": [["N", "2i", 0.1827, 0.3438, 0.3595], ["N", "2i", 0.2822, 0.7968, 0.8515], ["H", "2i", 0.1688, 0.6461, 0.1597], ["H", "2i", 0.1449, 0.6705, 0.3036], ["H", "2i", 0.1451, 0.2619, 0.327], ["H", "2i", 0.1443, 0.3353, 0.4563], ["H", "2i", 0.1362, 0.4496, 0.3006], ["H", "2i", 0.1978, 0.7883, 0.7877], ["H", "2i", 0.2453, 0.886, 0.891], ["H", "2i", 0.3049, 0.6992, 0.9305], ["H", "2i", 0.3048, 0.3296, 0.3582], ["H", "2i", 0.3576, 0.4441, 0.0603], ["H", "2i", 0.3853, 0.813, 0.799], ["H", "2i", 0.4338, 0.5369, 0.1355], ["Nd", "2i", 0.1952, 0.3086, 0.8177], ["Nd", "2i", 0.354, 0.9, 0.41], ["C", "2i", 0.0127, 0.9365, 0.5669], ["C", "2i", 0.0174, 0.5731, 0.9479], ["C", "2i", 0.2664, 0.5703, 0.5431], ["C", "2i", 0.2871, 0.0218, 0.0825], ["C", "2i", 0.3052, 0.1356, 0.6342], ["C", "2i", 0.3585, 0.1494, 0.1131], ["C", "2i", 0.3934, 0.5747, 0.6442], ["O", "2i", 0.0326, 0.3062, 0.0257], ["O", "2i", 0.0897, 0.6517, 0.2294], ["O", "2i", 0.0942, 0.5586, 0.8447], ["O", "2i", 0.101, 0.0732, 0.3518], ["O", "2i", 0.1432, 0.8504, 0.5844], ["O", "2i", 0.1581, 0.1597, 0.6555], ["O", "2i", 0.1726, 0.4801, 0.583], ["O", "2i", 0.2427, 0.0454, 0.9618], ["O", "2i", 0.2697, 0.6598, 0.426], ["O", "2i", 0.2827, 0.9067, 0.1776], ["O", "2i", 0.3407, 0.5398, 0.0815], ["O", "2i", 0.3694, 0.0647, 0.5503], ["O", "2i", 0.3694, 0.264, 0.0164], ["O", "2i", 0.4047, 0.4756, 0.7557], ["O", "2i", 0.4045, 0.1287, 0.2319], ["O", "2i", 0.4017, 0.187, 0.6964], ["O", "2i", 0.4738, 0.6782, 0.6058]], "relaxed_in": "r²SCAN+rVV10", "starting_structure": "a measured one from the Crystallography Open Database"}, "ground_state": {"method": "r²SCAN+rVV10", "program": "our DFT code", "energy_above_hull_meV_per_atom": 29, "magnetic_order_without_4f_moments": "none"}, "notes_on_the_results": {"notes": ["In 10²¹ V/m², Vzz comes out as +7.61 (asymmetry 0.87) at Nd1 and −6.27 (asymmetry 0.49) at Nd2. That isn't given as a value, since the 4f electrons are frozen as a round shell, which leaves out their own gradient.", "By Löwdin's projections, N1's p orbital along the axis of Vzz holds 1.40 electrons, and the two across it 1.41 each on average; N2's p orbital along the axis of Vzz holds 1.40 electrons, and the two across it 1.42 each on average. These counts move charge from anions to cations, so they compare only between sites with like neighbours, and to about 0.03 electron. In our tests an imbalance of under 0.2 electron followed the gradient poorly.", "Where the asymmetry is near 1, Vzz's sign and axis say little."]}, "run_times": {"this_property": ["Our DFT code, r²SCAN+rVV10 single point with electric field gradients (80 atoms, 60 k-points): 61 s on 16 vCPUs (AMD EPYC).", "Our DFT code, r²SCAN+rVV10 single point (80 atoms, 60 k-points): 90 s on 16 vCPUs (AMD EPYC).", "Together these used 40 vCPU-minutes."]}}